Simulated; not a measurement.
{"series": "O K edges: added H atoms in amorphous InGaZnO₄", "what_changes": "the site", "about": "These values are gathered from the members' own records, and the series may have further members that aren't given here. A pair of members is compared in the methods that have both. The methods disagree on it if two put it in opposite orders, each by more than any stated margin, and it's otherwise too close to tell if one is within that margin. Signs are counted likewise. A percentage is null where the mean size is within the margin. Agreement between methods doesn't show that they're right.", "quantities": [{"quantity": "the edge of a hydroxyl's O at charge +1, in eV", "methods_and_checks": ["Plane-wave PAW DFT in VASP 6.6.1, with the potentials In_d, Ga_d_GW, Zn, O and H, at 450 eV, in a periodic amorphous cell of about 72 metal atoms, made self-consistent at the one k-point (¼, ¼, ¼). Each run begins with a rough one in PBEsol, which in a charged cell gives a BRMIX warning, as it starts from neutral atoms. Every run is a single point at a structure that r²SCAN relaxed in our DFT code, in a cell that a learned potential had quenched. A defect's structure is a minimum from a search about one site. It needn't be the lowest there, nor its charge the stable one. The cell has one defect for about 100 O, and a uniform background cancels any charge. Its O are matched to the perfect film's by the least movement, which also names any vacant site, and a distance from the defect is from the nearest of that site and its H. The O K edge is the absorption of X-rays by one O's 1s electron, in the dipole approximation, as the mean of three polarisations. The cell is made self-consistent, without spin, with a whole 1s electron or half of one taken from that O and from the cell, in the meta-GGA r²SCAN or LAK. With that density held, the empty levels are found at four special k-points. A line's energy is its level, plus the cost in total energy of the whole hole in the same functional, plus one constant for each method, which puts crystalline ZnO's highest peak at 537.6 eV, the median of seven published spectra, which span 1.1 eV. Lines are Gaussians, 1 eV wide at half height, and there are no vibrations or excitations of a second electron. Everything is for 528 to 548 eV. The edge is where the cross-section first reaches 0.25 Mb, the mean energy is weighted by it, and a peak is a maximum that stands out by 3% of the highest. An initial-state shift is the depth of r²SCAN's 1s level with no hole, less the mean in the perfect cell. For that, the levels of the half of the atoms that lie furthest from the defect are aligned with the perfect cell's. The O is the hydroxyl's, or at a vacancy the one within 4 Å whose level the vacancy changes most, up or down. It's compared with the O at the same site of the perfect film. A film's spectrum would be the mean over all its O. The initial-state shifts aren't corrected for the charged defect's periodic images or background. In, Ga and Zn count as bonded to O within 2.65, 2.35 and 2.5 Å, and to H within 2.45, 2.2 and 2.25, and H to O within 1.3. At three sites in r²SCAN with a whole hole, a 3×3×3 mesh in place of the four k-points changed the cross-section by 1% on average, and moved the edge and peaks by at most 0.1 eV, though a faint peak can come or go. No larger cell was tried, and no second code has repeated a spectrum. Six measured peaks of crystalline β-Ga₂O₃, In₂O₃ and Mg(OH)₂ were compared with our nearest ones. On the scale that we had fixed beforehand, from the highest peaks of ZnO and MgO, r²SCAN's with a whole hole were 1.0 eV off on average, or 30% of the peaks' spacing, which misses our bar of 15%. That matched different peaks of MgO, so after seeing the spectra we set the scale here on ZnO alone. On it the miss is 0.5 eV (15%) with a whole hole in either functional, which is no fresh test. Half a hole does as well on the oxides, but gives no separate first peak in the hydroxide. The heights weren't checked, and we found no measured spectrum of a film like these or of a defect."], "members": [{"member": "cell 1, site 119, O 82 (InZn)", "r²SCAN, whole hole": 533.15, "r²SCAN, half a hole": 533.16, "LAK, whole hole": 533.14}, {"member": "cell 1, site 157, O 146 (Zn3)", "r²SCAN, whole hole": 533.83, "LAK, whole hole": 533.76}, {"member": "cell 1, site 162, O 93 (In2Ga)", "r²SCAN, whole hole": 533.42, "r²SCAN, half a hole": 533.43, "LAK, whole hole": 533.49}, {"member": "cell 1, site 77, O 145 (In2Zn)", "r²SCAN, whole hole": 533.5, "r²SCAN, half a hole": 533.56, "LAK, whole hole": 533.51}, {"note": "Its form lies over another that a wider search found at its site."}, {"member": "cell 1, site 94, O 76 (InGa)", "r²SCAN, whole hole": 533.15, "r²SCAN, half a hole": 533.18, "LAK, whole hole": 533.17}, {"member": "cell 1, site 97, O 129 (Ga2Zn)", "note": "Its form leaves a lasting rearrangement of the film.", "r²SCAN, whole hole": 534.15, "r²SCAN, half a hole": 534.78, "LAK, whole hole": 533.89}, {"member": "cell 1, site 98, O 96 (In2)", "r²SCAN, whole hole": 533.22, "r²SCAN, half a hole": 533.28, "LAK, whole hole": 533.32}, {"member": "cell 2, site 100, O 119 (InZn)", "note": "Its form leaves a lasting rearrangement of the film.", "r²SCAN, whole hole": 532.36, "r²SCAN, half a hole": 532.25, "LAK, whole hole": 532.44}, {"member": "cell 2, site 132, O 101 (InGaZn)", "r²SCAN, whole hole": 533.14, "r²SCAN, half a hole": 533.16, "LAK, whole hole": 533.18}, {"member": "cell 2, site 134, O 152 (In2Ga)", "r²SCAN, whole hole": 533.38, "r²SCAN, half a hole": 533.42, "LAK, whole hole": 533.38}, {"r²SCAN, whole hole": 534.4, "r²SCAN, half a hole": 534.58, "LAK, whole hole": 534.37}, {"note": "Its form leaves a lasting rearrangement of the film.", "r²SCAN, whole hole": 533.23, "r²SCAN, half a hole": 533.25, "LAK, whole hole": 533.29}, {"member": "cell 2, site 164, O 107 (InZn)", "note": "Its form leaves a lasting rearrangement of the film.", "r²SCAN, whole hole": 533.11, "r²SCAN, half a hole": 533.07, "LAK, whole hole": 533.16}, {"member": "cell 2, site 83, O 130 (InZn)", "note": "Its form leaves a lasting rearrangement of the film.", "r²SCAN, whole hole": 533.2, "r²SCAN, half a hole": 533.25, "LAK, whole hole": 533.29}, {"member": "cell 2, site 89, O 84 (InZn2)", "r²SCAN, whole hole": 533.92, "LAK, whole hole": 533.93}, {"member": "cell 3, site 109, O 152 (GaZn2)", "note": "Its form lies over another that a wider search found at its site.", "r²SCAN, whole hole": 534.18, "r²SCAN, half a hole": 534.43, "LAK, whole hole": 534.19}, {"member": "cell 3, site 110, O 118 (InGa)", "note": "Its form leaves a lasting rearrangement of the film.", "r²SCAN, whole hole": 532.72, "r²SCAN, half a hole": 532.74, "LAK, whole hole": 532.77}, {"member": "cell 3, site 113, O 130 (InGa)", "note": "Its form lies over another that a wider search found at its site.", "r²SCAN, whole hole": 533.31, "r²SCAN, half a hole": 533.35, "LAK, whole hole": 533.38}, {"member": "cell 3, site 113, from a later search, O 130 (InGa)", "note": "Its form leaves a lasting rearrangement of the film.", "r²SCAN, whole hole": 533.34, "r²SCAN, half a hole": 533.52, "LAK, whole hole": 533.41}, {"member": "cell 3, site 119, O 152 (GaZn2)", "note": "Its form leaves a lasting rearrangement of the film.", "r²SCAN, whole hole": 534.19, "r²SCAN, half a hole": 534.48, "LAK, whole hole": 534.18}, {"member": "cell 3, site 145, O 145 (Ga2)", "r²SCAN, whole hole": 534.45, "r²SCAN, half a hole": 534.73, "LAK, whole hole": 534.47}, {"member": "cell 3, site 151, O 163 (In2Ga)", "r²SCAN, whole hole": 533.65, "r²SCAN, half a hole": 533.48, "LAK, whole hole": 533.71}, {"member": "cell 3, site 99, O 99 (InZn2)", "r²SCAN, whole hole": 533.26, "r²SCAN, half a hole": 533.22, "LAK, whole hole": 533.32}, {"member": "cell 4, site 102, O 127 (In2Zn)", "r²SCAN, whole hole": 533.44, "r²SCAN, half a hole": 533.42, "LAK, whole hole": 533.45}, {"member": "cell 4, site 106, O 129 (InZn2)", "note": "Its form leaves a lasting rearrangement of the film.", "r²SCAN, whole hole": 533.77, "r²SCAN, half a hole": 533.8, "LAK, whole hole": 533.78}, {"member": "cell 4, site 122, O 89 (InZn2)", "note": "Its form lies over another that a wider search found at its site.", "r²SCAN, whole hole": 533.69, "r²SCAN, half a hole": 533.89, "LAK, whole hole": 533.71}, {"member": "cell 4, site 122, from a later search, O 89 (InZn2)", "r²SCAN, whole hole": 533.66, "r²SCAN, half a hole": 533.91, "LAK, whole hole": 533.56}, {"member": "cell 4, site 130, O 130 (GaZn2)", "note": "Its form leaves a lasting rearrangement of the film.", "r²SCAN, whole hole": 533.72, "r²SCAN, half a hole": 533.72, "LAK, whole hole": 533.67}, {"note": "Its form lies over another that a wider search found at its site.", "r²SCAN, whole hole": 533.45, "r²SCAN, half a hole": 533.62, "LAK, whole hole": 533.45}, {"member": "cell 4, site 162, O 164 (In2Ga)", "r²SCAN, whole hole": 533.44, "r²SCAN, half a hole": 533.42, "LAK, whole hole": 533.53}, {"member": "cell 4, site 73, O 73 (In2Ga)", "r²SCAN, whole hole": 533.98, "r²SCAN, half a hole": 534.1, "LAK, whole hole": 534.06}, {"member": "cell 4, site 92, O 87 (In3)", "r²SCAN, whole hole": 533.36, "r²SCAN, half a hole": 533.57, "LAK, whole hole": 533.23}, {"member": "cell 5, site 102, O 142 (InGa)", "r²SCAN, whole hole": 533.81, "r²SCAN, half a hole": 533.89, "LAK, whole hole": 533.94}, {"member": "cell 5, site 152, O 86 (InGaZn)", "note": "Its form lies over another that a wider search found at its site.", "r²SCAN, whole hole": 533.89, "r²SCAN, half a hole": 534.05, "LAK, whole hole": 533.93}, {"member": "cell 5, site 159, O 78 (GaZn2)", "r²SCAN, whole hole": 534.36, "r²SCAN, half a hole": 534.43, "LAK, whole hole": 534.38}, {"member": "cell 5, site 74, O 74 (InZn2)", "r²SCAN, whole hole": 533.96, "r²SCAN, half a hole": 534.0, "LAK, whole hole": 534.07}, {"member": "cell 5, site 80, O 114 (InGa)", "r²SCAN, whole hole": 533.56, "r²SCAN, half a hole": 533.8, "LAK, whole hole": 533.6}, {"member": "cell 5, site 89, O 89 (InZn2)", "note": "Its form leaves a lasting rearrangement of the film.", "r²SCAN, whole hole": 533.76, "r²SCAN, half a hole": 533.8, "LAK, whole hole": 533.81}, {"note": "Its form leaves a lasting rearrangement of the film.", "r²SCAN, whole hole": 533.44, "r²SCAN, half a hole": 533.44, "LAK, whole hole": 533.48}, {"member": "cell 5, site 96, O 75 (GaZn)", "note": "Its form lies over another that a wider search found at its site.", "r²SCAN, whole hole": 533.76, "r²SCAN, half a hole": 534.14, "LAK, whole hole": 533.82}, {"note": "Its form leaves a lasting rearrangement of the film.", "r²SCAN, whole hole": 533.33, "r²SCAN, half a hole": 533.45, "LAK, whole hole": 533.46}, {"member": "cell 6, site 119, O 87 (InGa)", "note": "Its form leaves a lasting rearrangement of the film.", "r²SCAN, whole hole": 533.24, "r²SCAN, half a hole": 533.15, "LAK, whole hole": 533.31}, {"member": "cell 6, site 131, O 100 (GaZn2)", "r²SCAN, whole hole": 534.1, "r²SCAN, half a hole": 534.5, "LAK, whole hole": 534.03}, {"member": "cell 6, site 132, O 75 (GaZn)", "r²SCAN, whole hole": 533.55, "LAK, whole hole": 533.53}, {"member": "cell 6, site 149, O 159 (GaZn2)", "note": "Its form leaves a lasting rearrangement of the film.", "r²SCAN, whole hole": 533.65, "r²SCAN, half a hole": 533.73, "LAK, whole hole": 533.59}, {"member": "cell 6, site 161, O 150 (In3)", "r²SCAN, whole hole": 533.47, "r²SCAN, half a hole": 533.42, "LAK, whole hole": 533.59}, {"member": "cell 6, site 166, O 107 (InGaZn)", "r²SCAN, whole hole": 533.22, "r²SCAN, half a hole": 533.1, "LAK, whole hole": 533.26}, {"member": "cell 6, site 92, O 84 (InZn2)", "note": "Its form lies over another that a wider search found at its site.", "r²SCAN, whole hole": 533.25, "r²SCAN, half a hole": 533.15, "LAK, whole hole": 533.31}, {"member": "cell 7, site 105, O 98 (InZn2)", "r²SCAN, whole hole": 533.88, "LAK, whole hole": 533.98}, {"member": "cell 7, site 114, O 114 (InGaZn)", "note": "Its form leaves a lasting rearrangement of the film.", "r²SCAN, half a hole": 533.94, "LAK, whole hole": 533.73}, {"member": "cell 7, site 117, O 156 (InZn2)", "r²SCAN, whole hole": 533.4, "r²SCAN, half a hole": 533.36, "LAK, whole hole": 533.45}, {"r²SCAN, whole hole": 534.05, "r²SCAN, half a hole": 534.17, "LAK, whole hole": 534.11}, {"member": "cell 7, site 140, O 85 (InGaZn)", "r²SCAN, whole hole": 533.74, "r²SCAN, half a hole": 533.76, "LAK, whole hole": 533.72}, {"member": "cell 7, site 145, O 157 (InGaZn)", "note": "Its form lies over another that a wider search found at its site.", "r²SCAN, whole hole": 533.64, "r²SCAN, half a hole": 533.6, "LAK, whole hole": 533.72}, {"member": "cell 7, site 153, O 112 (InGaZn)", "note": "Its form leaves a lasting rearrangement of the film.", "r²SCAN, whole hole": 533.48, "r²SCAN, half a hole": 533.84, "LAK, whole hole": 533.38}, {"member": "cell 8, site 101, O 101 (GaZn)", "note": "Its form leaves a lasting rearrangement of the film. Its form lies over another that a wider search found at its site. Its form relaxes to another structure in HSE06.", "r²SCAN, whole hole": 533.76, "r²SCAN, half a hole": 534.02, "LAK, whole hole": 533.74}, {"member": "cell 8, site 101, from a later search, O 80 (In2Ga)", "note": "Its form leaves a lasting rearrangement of the film.", "r²SCAN, whole hole": 533.26, "r²SCAN, half a hole": 533.54, "LAK, whole hole": 533.06}, {"member": "cell 8, site 111, O 111 (In2Zn)", "note": "Its form leaves a lasting rearrangement of the film. Its form lies over another that a wider search found at its site.", "r²SCAN, whole hole": 533.61, "r²SCAN, half a hole": 533.62, "LAK, whole hole": 533.65}, {"member": "cell 8, site 114, O 80 (In2)", "r²SCAN, whole hole": 533.03, "r²SCAN, half a hole": 533.33, "LAK, whole hole": 532.83}, {"member": "cell 8, site 121, O 121 (GaZn2)", "r²SCAN, whole hole": 534.0, "r²SCAN, half a hole": 534.17, "LAK, whole hole": 533.95}, {"note": "Its form lies over another that a wider search found at its site."}, {"member": "cell 8, site 155, O 154 (In2Zn)", "r²SCAN, whole hole": 533.41, "r²SCAN, half a hole": 533.48, "LAK, whole hole": 533.46}, {"member": "cell 8, site 160, O 103 (InZn2)", "note": "Its form lies over another that a wider search found at its site.", "r²SCAN, whole hole": 533.54, "r²SCAN, half a hole": 533.64, "LAK, whole hole": 533.52}, {"member": "cell 8, site 160, from a later search, O 82 (In2)", "note": "Its form leaves a lasting rearrangement of the film.", "r²SCAN, whole hole": 532.71, "r²SCAN, half a hole": 532.67, "LAK, whole hole": 532.8}, {"member": "cell 8, site 93, O 127 (InGa)", "r²SCAN, whole hole": 533.88, "r²SCAN, half a hole": 534.08, "LAK, whole hole": 533.91}]}, {"quantity": "the mean energy of a hydroxyl's O at charge +1, in eV", "methods_and_checks": ["Plane-wave PAW DFT in VASP 6.6.1, with the potentials In_d, Ga_d_GW, Zn, O and H, at 450 eV, in a periodic amorphous cell of about 72 metal atoms, made self-consistent at the one k-point (¼, ¼, ¼). Each run begins with a rough one in PBEsol, which in a charged cell gives a BRMIX warning, as it starts from neutral atoms. Every run is a single point at a structure that r²SCAN relaxed in our DFT code, in a cell that a learned potential had quenched. A defect's structure is a minimum from a search about one site. It needn't be the lowest there, nor its charge the stable one. The cell has one defect for about 100 O, and a uniform background cancels any charge. Its O are matched to the perfect film's by the least movement, which also names any vacant site, and a distance from the defect is from the nearest of that site and its H. The O K edge is the absorption of X-rays by one O's 1s electron, in the dipole approximation, as the mean of three polarisations. The cell is made self-consistent, without spin, with a whole 1s electron or half of one taken from that O and from the cell, in the meta-GGA r²SCAN or LAK. With that density held, the empty levels are found at four special k-points. A line's energy is its level, plus the cost in total energy of the whole hole in the same functional, plus one constant for each method, which puts crystalline ZnO's highest peak at 537.6 eV, the median of seven published spectra, which span 1.1 eV. Lines are Gaussians, 1 eV wide at half height, and there are no vibrations or excitations of a second electron. Everything is for 528 to 548 eV. The edge is where the cross-section first reaches 0.25 Mb, the mean energy is weighted by it, and a peak is a maximum that stands out by 3% of the highest. An initial-state shift is the depth of r²SCAN's 1s level with no hole, less the mean in the perfect cell. For that, the levels of the half of the atoms that lie furthest from the defect are aligned with the perfect cell's. The O is the hydroxyl's, or at a vacancy the one within 4 Å whose level the vacancy changes most, up or down. It's compared with the O at the same site of the perfect film. A film's spectrum would be the mean over all its O. The initial-state shifts aren't corrected for the charged defect's periodic images or background. In, Ga and Zn count as bonded to O within 2.65, 2.35 and 2.5 Å, and to H within 2.45, 2.2 and 2.25, and H to O within 1.3. At three sites in r²SCAN with a whole hole, a 3×3×3 mesh in place of the four k-points changed the cross-section by 1% on average, and moved the edge and peaks by at most 0.1 eV, though a faint peak can come or go. No larger cell was tried, and no second code has repeated a spectrum. Six measured peaks of crystalline β-Ga₂O₃, In₂O₃ and Mg(OH)₂ were compared with our nearest ones. On the scale that we had fixed beforehand, from the highest peaks of ZnO and MgO, r²SCAN's with a whole hole were 1.0 eV off on average, or 30% of the peaks' spacing, which misses our bar of 15%. That matched different peaks of MgO, so after seeing the spectra we set the scale here on ZnO alone. On it the miss is 0.5 eV (15%) with a whole hole in either functional, which is no fresh test. Half a hole does as well on the oxides, but gives no separate first peak in the hydroxide. The heights weren't checked, and we found no measured spectrum of a film like these or of a defect."], "members": [{"member": "cell 1, site 119, O 82 (InZn)", "r²SCAN, whole hole": 539.51, "r²SCAN, half a hole": 540.15, "LAK, whole hole": 539.47}, {"member": "cell 1, site 157, O 146 (Zn3)", "r²SCAN, whole hole": 539.63, "r²SCAN, half a hole": 540.4, "LAK, whole hole": 539.58}, {"member": "cell 1, site 162, O 93 (In2Ga)", "r²SCAN, whole hole": 539.4, "r²SCAN, half a hole": 539.96, "LAK, whole hole": 539.4}, {"member": "cell 1, site 77, O 145 (In2Zn)", "r²SCAN, whole hole": 539.62, "r²SCAN, half a hole": 540.28, "LAK, whole hole": 539.62}, {"note": "Its form lies over another that a wider search found at its site."}, {"member": "cell 1, site 94, O 76 (InGa)", "r²SCAN, whole hole": 539.63, "r²SCAN, half a hole": 540.26, "LAK, whole hole": 539.63}, {"member": "cell 1, site 97, O 129 (Ga2Zn)", "note": "Its form leaves a lasting rearrangement of the film.", "r²SCAN, whole hole": 539.83, "r²SCAN, half a hole": 540.65, "LAK, whole hole": 539.79}, {"member": "cell 1, site 98, O 96 (In2)", "r²SCAN, whole hole": 539.02, "r²SCAN, half a hole": 539.7, "LAK, whole hole": 539.02}, {"member": "cell 2, site 100, O 119 (InZn)", "note": "Its form leaves a lasting rearrangement of the film.", "r²SCAN, whole hole": 538.97, "r²SCAN, half a hole": 539.52, "LAK, whole hole": 538.99}, {"member": "cell 2, site 132, O 101 (InGaZn)", "r²SCAN, whole hole": 539.25, "r²SCAN, half a hole": 539.87, "LAK, whole hole": 539.22}, {"member": "cell 2, site 134, O 152 (In2Ga)", "r²SCAN, whole hole": 539.52, "r²SCAN, half a hole": 540.17, "LAK, whole hole": 539.53}, {"r²SCAN, whole hole": 539.75, "r²SCAN, half a hole": 540.55, "LAK, whole hole": 539.72}, {"note": "Its form leaves a lasting rearrangement of the film.", "r²SCAN, whole hole": 539.19, "r²SCAN, half a hole": 539.95, "LAK, whole hole": 539.23}, {"member": "cell 2, site 164, O 107 (InZn)", "note": "Its form leaves a lasting rearrangement of the film.", "r²SCAN, half a hole": 539.85, "LAK, whole hole": 539.27}, {"member": "cell 2, site 83, O 130 (InZn)", "note": "Its form leaves a lasting rearrangement of the film.", "r²SCAN, whole hole": 539.46, "r²SCAN, half a hole": 540.19, "LAK, whole hole": 539.44}, {"member": "cell 2, site 89, O 84 (InZn2)", "r²SCAN, whole hole": 539.61, "r²SCAN, half a hole": 540.38, "LAK, whole hole": 539.62}, {"member": "cell 3, site 109, O 152 (GaZn2)", "note": "Its form lies over another that a wider search found at its site.", "r²SCAN, whole hole": 539.49, "r²SCAN, half a hole": 540.23, "LAK, whole hole": 539.46}, {"member": "cell 3, site 110, O 118 (InGa)", "note": "Its form leaves a lasting rearrangement of the film.", "r²SCAN, whole hole": 539.88, "r²SCAN, half a hole": 540.42, "LAK, whole hole": 539.87}, {"member": "cell 3, site 113, O 130 (InGa)", "note": "Its form lies over another that a wider search found at its site.", "r²SCAN, half a hole": 540.03}, {"member": "cell 3, site 113, from a later search, O 130 (InGa)", "note": "Its form leaves a lasting rearrangement of the film.", "r²SCAN, whole hole": 539.61, "r²SCAN, half a hole": 540.34, "LAK, whole hole": 539.64}, {"member": "cell 3, site 119, O 152 (GaZn2)", "note": "Its form leaves a lasting rearrangement of the film.", "r²SCAN, whole hole": 539.47, "r²SCAN, half a hole": 540.21, "LAK, whole hole": 539.43}, {"member": "cell 3, site 145, O 145 (Ga2)", "r²SCAN, whole hole": 539.16, "r²SCAN, half a hole": 539.99, "LAK, whole hole": 539.14}, {"member": "cell 3, site 151, O 163 (In2Ga)", "r²SCAN, whole hole": 539.43, "r²SCAN, half a hole": 540.17, "LAK, whole hole": 539.45}, {"member": "cell 3, site 99, O 99 (InZn2)", "r²SCAN, whole hole": 539.06, "r²SCAN, half a hole": 539.69, "LAK, whole hole": 539.06}, {"member": "cell 4, site 102, O 127 (In2Zn)", "r²SCAN, whole hole": 539.69, "r²SCAN, half a hole": 540.3, "LAK, whole hole": 539.66}, {"member": "cell 4, site 106, O 129 (InZn2)", "note": "Its form leaves a lasting rearrangement of the film.", "r²SCAN, whole hole": 539.38, "r²SCAN, half a hole": 540.15, "LAK, whole hole": 539.34}, {"member": "cell 4, site 122, O 89 (InZn2)", "note": "Its form lies over another that a wider search found at its site.", "r²SCAN, whole hole": 539.08, "r²SCAN, half a hole": 539.8, "LAK, whole hole": 539.04}, {"member": "cell 4, site 122, from a later search, O 89 (InZn2)", "r²SCAN, whole hole": 539.0, "r²SCAN, half a hole": 539.7, "LAK, whole hole": 538.92}, {"member": "cell 4, site 130, O 130 (GaZn2)", "note": "Its form leaves a lasting rearrangement of the film.", "r²SCAN, whole hole": 539.69, "r²SCAN, half a hole": 540.46, "LAK, whole hole": 539.7}, {"note": "Its form lies over another that a wider search found at its site.", "r²SCAN, whole hole": 539.01, "r²SCAN, half a hole": 539.71, "LAK, whole hole": 539.0}, {"member": "cell 4, site 162, O 164 (In2Ga)", "r²SCAN, whole hole": 539.33, "LAK, whole hole": 539.37}, {"member": "cell 4, site 73, O 73 (In2Ga)", "r²SCAN, whole hole": 538.98, "r²SCAN, half a hole": 539.66, "LAK, whole hole": 538.94}, {"member": "cell 4, site 92, O 87 (In3)", "r²SCAN, whole hole": 539.14, "r²SCAN, half a hole": 539.9, "LAK, whole hole": 539.06}, {"member": "cell 5, site 102, O 142 (InGa)", "r²SCAN, whole hole": 539.55, "r²SCAN, half a hole": 540.28, "LAK, whole hole": 539.58}, {"member": "cell 5, site 152, O 86 (InGaZn)", "note": "Its form lies over another that a wider search found at its site.", "r²SCAN, whole hole": 539.37, "r²SCAN, half a hole": 540.09, "LAK, whole hole": 539.4}, {"member": "cell 5, site 159, O 78 (GaZn2)", "r²SCAN, whole hole": 539.65, "r²SCAN, half a hole": 540.46, "LAK, whole hole": 539.65}, {"member": "cell 5, site 74, O 74 (InZn2)", "r²SCAN, whole hole": 539.52, "r²SCAN, half a hole": 540.23, "LAK, whole hole": 539.54}, {"member": "cell 5, site 80, O 114 (InGa)", "r²SCAN, whole hole": 539.5, "r²SCAN, half a hole": 540.27, "LAK, whole hole": 539.51}, {"member": "cell 5, site 89, O 89 (InZn2)", "note": "Its form leaves a lasting rearrangement of the film.", "r²SCAN, whole hole": 539.49, "r²SCAN, half a hole": 540.16, "LAK, whole hole": 539.46}, {"note": "Its form leaves a lasting rearrangement of the film.", "r²SCAN, whole hole": 539.19, "r²SCAN, half a hole": 539.89, "LAK, whole hole": 539.21}, {"member": "cell 5, site 96, O 75 (GaZn)", "note": "Its form lies over another that a wider search found at its site.", "r²SCAN, whole hole": 539.48, "r²SCAN, half a hole": 540.19, "LAK, whole hole": 539.47}, {"note": "Its form leaves a lasting rearrangement of the film.", "r²SCAN, whole hole": 539.49, "r²SCAN, half a hole": 540.24, "LAK, whole hole": 539.51}, {"member": "cell 6, site 119, O 87 (InGa)", "note": "Its form leaves a lasting rearrangement of the film.", "r²SCAN, whole hole": 539.63, "r²SCAN, half a hole": 540.3, "LAK, whole hole": 539.67}, {"member": "cell 6, site 131, O 100 (GaZn2)", "r²SCAN, whole hole": 539.57, "r²SCAN, half a hole": 540.43, "LAK, whole hole": 539.53}, {"member": "cell 6, site 132, O 75 (GaZn)", "r²SCAN, whole hole": 539.4, "r²SCAN, half a hole": 540.16, "LAK, whole hole": 539.37}, {"member": "cell 6, site 149, O 159 (GaZn2)", "note": "Its form leaves a lasting rearrangement of the film.", "r²SCAN, whole hole": 539.47, "r²SCAN, half a hole": 540.2, "LAK, whole hole": 539.47}, {"member": "cell 6, site 161, O 150 (In3)", "r²SCAN, whole hole": 538.96, "r²SCAN, half a hole": 539.6, "LAK, whole hole": 538.97}, {"member": "cell 6, site 166, O 107 (InGaZn)", "r²SCAN, whole hole": 539.58, "r²SCAN, half a hole": 540.19, "LAK, whole hole": 539.56}, {"member": "cell 6, site 92, O 84 (InZn2)", "note": "Its form lies over another that a wider search found at its site.", "r²SCAN, whole hole": 539.52, "r²SCAN, half a hole": 540.18, "LAK, whole hole": 539.51}, {"member": "cell 7, site 105, O 98 (InZn2)", "r²SCAN, whole hole": 539.72, "r²SCAN, half a hole": 540.48, "LAK, whole hole": 539.76}, {"member": "cell 7, site 114, O 114 (InGaZn)", "note": "Its form leaves a lasting rearrangement of the film.", "r²SCAN, whole hole": 539.53, "r²SCAN, half a hole": 540.25, "LAK, whole hole": 539.47}, {"member": "cell 7, site 117, O 156 (InZn2)", "r²SCAN, whole hole": 540.09, "r²SCAN, half a hole": 540.71, "LAK, whole hole": 540.1}, {"r²SCAN, whole hole": 539.53, "r²SCAN, half a hole": 540.28, "LAK, whole hole": 539.54}, {"member": "cell 7, site 140, O 85 (InGaZn)", "LAK, whole hole": 539.25}, {"member": "cell 7, site 145, O 157 (InGaZn)", "note": "Its form lies over another that a wider search found at its site.", "r²SCAN, whole hole": 539.13, "r²SCAN, half a hole": 539.85, "LAK, whole hole": 539.17}, {"member": "cell 7, site 153, O 112 (InGaZn)", "note": "Its form leaves a lasting rearrangement of the film.", "r²SCAN, whole hole": 539.37, "r²SCAN, half a hole": 540.09}, {"member": "cell 8, site 101, O 101 (GaZn)", "note": "Its form leaves a lasting rearrangement of the film. Its form lies over another that a wider search found at its site. Its form relaxes to another structure in HSE06.", "r²SCAN, half a hole": 540.07, "LAK, whole hole": 539.29}, {"member": "cell 8, site 101, from a later search, O 80 (In2Ga)", "note": "Its form leaves a lasting rearrangement of the film.", "r²SCAN, whole hole": 539.52, "r²SCAN, half a hole": 540.33, "LAK, whole hole": 539.46}, {"member": "cell 8, site 111, O 111 (In2Zn)", "note": "Its form leaves a lasting rearrangement of the film. Its form lies over another that a wider search found at its site.", "r²SCAN, whole hole": 539.23, "r²SCAN, half a hole": 539.88, "LAK, whole hole": 539.21}, {"member": "cell 8, site 114, O 80 (In2)", "r²SCAN, whole hole": 539.56, "r²SCAN, half a hole": 540.39, "LAK, whole hole": 539.49}, {"member": "cell 8, site 121, O 121 (GaZn2)", "r²SCAN, whole hole": 539.69, "r²SCAN, half a hole": 540.51, "LAK, whole hole": 539.68}, {"note": "Its form lies over another that a wider search found at its site."}, {"member": "cell 8, site 155, O 154 (In2Zn)", "r²SCAN, whole hole": 539.52, "r²SCAN, half a hole": 540.17, "LAK, whole hole": 539.5}, {"member": "cell 8, site 160, O 103 (InZn2)", "note": "Its form lies over another that a wider search found at its site.", "r²SCAN, whole hole": 539.3, "r²SCAN, half a hole": 539.98, "LAK, whole hole": 539.26}, {"member": "cell 8, site 160, from a later search, O 82 (In2)", "note": "Its form leaves a lasting rearrangement of the film.", "r²SCAN, whole hole": 539.57, "r²SCAN, half a hole": 540.17, "LAK, whole hole": 539.58}, {"member": "cell 8, site 93, O 127 (InGa)", "r²SCAN, whole hole": 539.26, "r²SCAN, half a hole": 540.01, "LAK, whole hole": 539.23}]}, {"quantity": "the change from the perfect film in the edge of a hydroxyl's O at charge +1, in eV", "methods_and_checks": ["Plane-wave PAW DFT in VASP 6.6.1, with the potentials In_d, Ga_d_GW, Zn, O and H, at 450 eV, in a periodic amorphous cell of about 72 metal atoms, made self-consistent at the one k-point (¼, ¼, ¼). Each run begins with a rough one in PBEsol, which in a charged cell gives a BRMIX warning, as it starts from neutral atoms. Every run is a single point at a structure that r²SCAN relaxed in our DFT code, in a cell that a learned potential had quenched. A defect's structure is a minimum from a search about one site. It needn't be the lowest there, nor its charge the stable one. The cell has one defect for about 100 O, and a uniform background cancels any charge. Its O are matched to the perfect film's by the least movement, which also names any vacant site, and a distance from the defect is from the nearest of that site and its H. The O K edge is the absorption of X-rays by one O's 1s electron, in the dipole approximation, as the mean of three polarisations. The cell is made self-consistent, without spin, with a whole 1s electron or half of one taken from that O and from the cell, in the meta-GGA r²SCAN or LAK. With that density held, the empty levels are found at four special k-points. A line's energy is its level, plus the cost in total energy of the whole hole in the same functional, plus one constant for each method, which puts crystalline ZnO's highest peak at 537.6 eV, the median of seven published spectra, which span 1.1 eV. Lines are Gaussians, 1 eV wide at half height, and there are no vibrations or excitations of a second electron. Everything is for 528 to 548 eV. The edge is where the cross-section first reaches 0.25 Mb, the mean energy is weighted by it, and a peak is a maximum that stands out by 3% of the highest. An initial-state shift is the depth of r²SCAN's 1s level with no hole, less the mean in the perfect cell. For that, the levels of the half of the atoms that lie furthest from the defect are aligned with the perfect cell's. The O is the hydroxyl's, or at a vacancy the one within 4 Å whose level the vacancy changes most, up or down. It's compared with the O at the same site of the perfect film. A film's spectrum would be the mean over all its O. The initial-state shifts aren't corrected for the charged defect's periodic images or background. In, Ga and Zn count as bonded to O within 2.65, 2.35 and 2.5 Å, and to H within 2.45, 2.2 and 2.25, and H to O within 1.3. At three sites in r²SCAN with a whole hole, a 3×3×3 mesh in place of the four k-points changed the cross-section by 1% on average, and moved the edge and peaks by at most 0.1 eV, though a faint peak can come or go. No larger cell was tried, and no second code has repeated a spectrum. Six measured peaks of crystalline β-Ga₂O₃, In₂O₃ and Mg(OH)₂ were compared with our nearest ones. On the scale that we had fixed beforehand, from the highest peaks of ZnO and MgO, r²SCAN's with a whole hole were 1.0 eV off on average, or 30% of the peaks' spacing, which misses our bar of 15%. That matched different peaks of MgO, so after seeing the spectra we set the scale here on ZnO alone. On it the miss is 0.5 eV (15%) with a whole hole in either functional, which is no fresh test. Half a hole does as well on the oxides, but gives no separate first peak in the hydroxide. The heights weren't checked, and we found no measured spectrum of a film like these or of a defect."], "members": [{"member": "cell 1, site 119, O 82 (InZn)", "r²SCAN, whole hole": 1.5, "r²SCAN, half a hole": 1.62, "LAK, whole hole": 1.56}, {"member": "cell 1, site 157, O 146 (Zn3)", "r²SCAN, whole hole": 1.95, "r²SCAN, half a hole": 2.1, "LAK, whole hole": 2.12}, {"member": "cell 1, site 162, O 93 (In2Ga)", "r²SCAN, whole hole": 1.93, "r²SCAN, half a hole": 1.97, "LAK, whole hole": 2.04}, {"member": "cell 1, site 77, O 145 (In2Zn)", "r²SCAN, whole hole": 1.94, "LAK, whole hole": 2.04}, {"note": "Its form lies over another that a wider search found at its site."}, {"member": "cell 1, site 94, O 76 (InGa)", "r²SCAN, whole hole": 1.64, "r²SCAN, half a hole": 1.68, "LAK, whole hole": 1.75}, {"member": "cell 1, site 97, O 129 (Ga2Zn)", "note": "Its form leaves a lasting rearrangement of the film.", "r²SCAN, whole hole": 1.57, "r²SCAN, half a hole": 1.89, "LAK, whole hole": 1.36}, {"member": "cell 1, site 98, O 96 (In2)", "r²SCAN, whole hole": 1.73, "r²SCAN, half a hole": 1.92, "LAK, whole hole": 1.88}, {"member": "cell 2, site 100, O 119 (InZn)", "note": "Its form leaves a lasting rearrangement of the film.", "r²SCAN, whole hole": 1.1, "r²SCAN, half a hole": 1.17, "LAK, whole hole": 1.21}, {"member": "cell 2, site 132, O 101 (InGaZn)", "r²SCAN, whole hole": 1.9, "r²SCAN, half a hole": 1.85, "LAK, whole hole": 2.01}, {"member": "cell 2, site 134, O 152 (In2Ga)", "r²SCAN, whole hole": 1.89, "r²SCAN, half a hole": 2.01, "LAK, whole hole": 1.99}, {"r²SCAN, whole hole": 1.85, "r²SCAN, half a hole": 1.88, "LAK, whole hole": 1.92}, {"note": "Its form leaves a lasting rearrangement of the film.", "r²SCAN, whole hole": 1.64, "r²SCAN, half a hole": 1.74, "LAK, whole hole": 1.74}, {"member": "cell 2, site 164, O 107 (InZn)", "note": "Its form leaves a lasting rearrangement of the film.", "r²SCAN, whole hole": 1.16, "r²SCAN, half a hole": 1.24, "LAK, whole hole": 1.27}, {"member": "cell 2, site 83, O 130 (InZn)", "note": "Its form leaves a lasting rearrangement of the film.", "r²SCAN, whole hole": 1.44, "r²SCAN, half a hole": 1.61, "LAK, whole hole": 1.6}, {"member": "cell 2, site 89, O 84 (InZn2)", "r²SCAN, whole hole": 1.49, "r²SCAN, half a hole": 1.55, "LAK, whole hole": 1.65}, {"member": "cell 3, site 109, O 152 (GaZn2)", "note": "Its form lies over another that a wider search found at its site.", "r²SCAN, whole hole": 2.36, "r²SCAN, half a hole": 2.62, "LAK, whole hole": 2.45}, {"member": "cell 3, site 110, O 118 (InGa)", "note": "Its form leaves a lasting rearrangement of the film.", "r²SCAN, whole hole": 1.45, "r²SCAN, half a hole": 1.49, "LAK, whole hole": 1.57}, {"member": "cell 3, site 113, O 130 (InGa)", "note": "Its form lies over another that a wider search found at its site.", "r²SCAN, whole hole": 1.88, "r²SCAN, half a hole": 1.98, "LAK, whole hole": 2.0}, {"member": "cell 3, site 113, from a later search, O 130 (InGa)", "note": "Its form leaves a lasting rearrangement of the film.", "r²SCAN, whole hole": 1.91, "r²SCAN, half a hole": 2.16, "LAK, whole hole": 2.03}, {"member": "cell 3, site 119, O 152 (GaZn2)", "note": "Its form leaves a lasting rearrangement of the film.", "r²SCAN, whole hole": 2.37, "r²SCAN, half a hole": 2.67, "LAK, whole hole": 2.44}, {"member": "cell 3, site 145, O 145 (Ga2)", "r²SCAN, whole hole": 2.22, "r²SCAN, half a hole": 2.4, "LAK, whole hole": 2.29}, {"member": "cell 3, site 151, O 163 (In2Ga)", "r²SCAN, whole hole": 2.15, "r²SCAN, half a hole": 2.18, "LAK, whole hole": 2.26}, {"member": "cell 3, site 99, O 99 (InZn2)", "r²SCAN, half a hole": 2.5, "LAK, whole hole": 2.37}, {"member": "cell 4, site 102, O 127 (In2Zn)", "r²SCAN, whole hole": 1.89, "r²SCAN, half a hole": 1.89, "LAK, whole hole": 1.99}, {"member": "cell 4, site 106, O 129 (InZn2)", "note": "Its form leaves a lasting rearrangement of the film.", "r²SCAN, whole hole": 1.52, "r²SCAN, half a hole": 1.74, "LAK, whole hole": 1.57}, {"member": "cell 4, site 122, O 89 (InZn2)", "note": "Its form lies over another that a wider search found at its site.", "r²SCAN, whole hole": 2.16, "r²SCAN, half a hole": 2.53, "LAK, whole hole": 2.21}, {"member": "cell 4, site 122, from a later search, O 89 (InZn2)", "r²SCAN, whole hole": 2.13, "r²SCAN, half a hole": 2.55, "LAK, whole hole": 2.06}, {"member": "cell 4, site 130, O 130 (GaZn2)", "note": "Its form leaves a lasting rearrangement of the film.", "r²SCAN, whole hole": 1.84, "r²SCAN, half a hole": 1.84, "LAK, whole hole": 1.86}, {"note": "Its form lies over another that a wider search found at its site.", "r²SCAN, whole hole": 1.94, "r²SCAN, half a hole": 2.12, "LAK, whole hole": 1.94}, {"member": "cell 4, site 162, O 164 (In2Ga)", "r²SCAN, whole hole": 1.96, "r²SCAN, half a hole": 2.05, "LAK, whole hole": 2.08}, {"member": "cell 4, site 73, O 73 (In2Ga)", "r²SCAN, whole hole": 2.01, "r²SCAN, half a hole": 2.08}, {"member": "cell 4, site 92, O 87 (In3)", "r²SCAN, whole hole": 2.26, "r²SCAN, half a hole": 2.64, "LAK, whole hole": 2.18}, {"member": "cell 5, site 102, O 142 (InGa)", "r²SCAN, whole hole": 2.35, "r²SCAN, half a hole": 2.39, "LAK, whole hole": 2.53}, {"member": "cell 5, site 152, O 86 (InGaZn)", "note": "Its form lies over another that a wider search found at its site.", "r²SCAN, whole hole": 2.14, "LAK, whole hole": 2.26}, {"member": "cell 5, site 159, O 78 (GaZn2)", "r²SCAN, whole hole": 2.31, "r²SCAN, half a hole": 2.49, "LAK, whole hole": 2.4}, {"member": "cell 5, site 74, O 74 (InZn2)", "r²SCAN, whole hole": 2.18, "r²SCAN, half a hole": 2.34, "LAK, whole hole": 2.33}, {"member": "cell 5, site 80, O 114 (InGa)", "r²SCAN, whole hole": 2.05, "r²SCAN, half a hole": 2.33, "LAK, whole hole": 2.16}, {"member": "cell 5, site 89, O 89 (InZn2)", "note": "Its form leaves a lasting rearrangement of the film.", "r²SCAN, whole hole": 1.88, "r²SCAN, half a hole": 2.15, "LAK, whole hole": 2.01}, {"note": "Its form leaves a lasting rearrangement of the film.", "r²SCAN, whole hole": 1.83, "r²SCAN, half a hole": 1.87, "LAK, whole hole": 1.88}, {"member": "cell 5, site 96, O 75 (GaZn)", "note": "Its form lies over another that a wider search found at its site.", "r²SCAN, whole hole": 1.52, "r²SCAN, half a hole": 1.84, "LAK, whole hole": 1.63}, {"note": "Its form leaves a lasting rearrangement of the film.", "r²SCAN, whole hole": 1.4, "r²SCAN, half a hole": 1.56, "LAK, whole hole": 1.54}, {"member": "cell 6, site 119, O 87 (InGa)", "note": "Its form leaves a lasting rearrangement of the film.", "r²SCAN, whole hole": 1.07, "r²SCAN, half a hole": 0.95, "LAK, whole hole": 1.2}, {"member": "cell 6, site 131, O 100 (GaZn2)", "r²SCAN, whole hole": 1.72, "r²SCAN, half a hole": 2.1, "LAK, whole hole": 1.74}, {"member": "cell 6, site 132, O 75 (GaZn)", "r²SCAN, whole hole": 1.55, "r²SCAN, half a hole": 1.91, "LAK, whole hole": 1.58}, {"member": "cell 6, site 149, O 159 (GaZn2)", "note": "Its form leaves a lasting rearrangement of the film.", "r²SCAN, whole hole": 1.47, "r²SCAN, half a hole": 1.6, "LAK, whole hole": 1.51}, {"member": "cell 6, site 161, O 150 (In3)", "r²SCAN, whole hole": 2.2, "r²SCAN, half a hole": 2.29, "LAK, whole hole": 2.33}, {"member": "cell 6, site 166, O 107 (InGaZn)", "r²SCAN, whole hole": 2.14, "LAK, whole hole": 2.25}, {"member": "cell 6, site 92, O 84 (InZn2)", "note": "Its form lies over another that a wider search found at its site.", "r²SCAN, whole hole": 1.63, "r²SCAN, half a hole": 1.68, "LAK, whole hole": 1.75}, {"member": "cell 7, site 105, O 98 (InZn2)", "r²SCAN, whole hole": 1.64, "r²SCAN, half a hole": 1.86, "LAK, whole hole": 1.76}, {"member": "cell 7, site 114, O 114 (InGaZn)", "note": "Its form leaves a lasting rearrangement of the film.", "r²SCAN, whole hole": 1.81, "r²SCAN, half a hole": 1.97, "LAK, whole hole": 1.83}, {"member": "cell 7, site 117, O 156 (InZn2)", "r²SCAN, whole hole": 1.86, "r²SCAN, half a hole": 1.97, "LAK, whole hole": 1.98}, {"r²SCAN, whole hole": 2.49, "r²SCAN, half a hole": 2.75, "LAK, whole hole": 2.62}, {"member": "cell 7, site 140, O 85 (InGaZn)", "r²SCAN, whole hole": 2.21, "r²SCAN, half a hole": 2.36}, {"member": "cell 7, site 145, O 157 (InGaZn)", "note": "Its form lies over another that a wider search found at its site.", "r²SCAN, whole hole": 1.37, "r²SCAN, half a hole": 1.49, "LAK, whole hole": 1.54}, {"member": "cell 7, site 153, O 112 (InGaZn)", "note": "Its form leaves a lasting rearrangement of the film.", "r²SCAN, whole hole": 1.69, "r²SCAN, half a hole": 2.18, "LAK, whole hole": 1.64}, {"member": "cell 8, site 101, O 101 (GaZn)", "note": "Its form leaves a lasting rearrangement of the film. Its form lies over another that a wider search found at its site. Its form relaxes to another structure in HSE06.", "r²SCAN, whole hole": 2.02, "r²SCAN, half a hole": 2.1, "LAK, whole hole": 2.11}, {"member": "cell 8, site 101, from a later search, O 80 (In2Ga)", "note": "Its form leaves a lasting rearrangement of the film.", "r²SCAN, whole hole": 1.88, "r²SCAN, half a hole": 2.25, "LAK, whole hole": 1.73}, {"member": "cell 8, site 111, O 111 (In2Zn)", "note": "Its form leaves a lasting rearrangement of the film. Its form lies over another that a wider search found at its site.", "r²SCAN, whole hole": 1.61, "r²SCAN, half a hole": 1.78, "LAK, whole hole": 1.72}, {"member": "cell 8, site 114, O 80 (In2)", "r²SCAN, whole hole": 1.46, "r²SCAN, half a hole": 1.88, "LAK, whole hole": 1.27}, {"member": "cell 8, site 121, O 121 (GaZn2)", "r²SCAN, whole hole": 2.01, "r²SCAN, half a hole": 2.2, "LAK, whole hole": 2.08}, {"note": "Its form lies over another that a wider search found at its site."}, {"member": "cell 8, site 155, O 154 (In2Zn)", "r²SCAN, whole hole": 2.03, "r²SCAN, half a hole": 2.1, "LAK, whole hole": 2.15}, {"member": "cell 8, site 160, O 103 (InZn2)", "note": "Its form lies over another that a wider search found at its site.", "r²SCAN, whole hole": 1.92, "r²SCAN, half a hole": 2.18, "LAK, whole hole": 2.04}, {"member": "cell 8, site 160, from a later search, O 82 (In2)", "note": "Its form leaves a lasting rearrangement of the film.", "r²SCAN, whole hole": 1.2, "r²SCAN, half a hole": 1.32, "LAK, whole hole": 1.31}, {"member": "cell 8, site 93, O 127 (InGa)", "r²SCAN, whole hole": 2.8, "r²SCAN, half a hole": 2.96, "LAK, whole hole": 2.87}]}, {"quantity": "the change from the perfect film in the mean energy of a hydroxyl's O at charge +1, in eV", "methods_and_checks": ["Plane-wave PAW DFT in VASP 6.6.1, with the potentials In_d, Ga_d_GW, Zn, O and H, at 450 eV, in a periodic amorphous cell of about 72 metal atoms, made self-consistent at the one k-point (¼, ¼, ¼). Each run begins with a rough one in PBEsol, which in a charged cell gives a BRMIX warning, as it starts from neutral atoms. Every run is a single point at a structure that r²SCAN relaxed in our DFT code, in a cell that a learned potential had quenched. A defect's structure is a minimum from a search about one site. It needn't be the lowest there, nor its charge the stable one. The cell has one defect for about 100 O, and a uniform background cancels any charge. Its O are matched to the perfect film's by the least movement, which also names any vacant site, and a distance from the defect is from the nearest of that site and its H. The O K edge is the absorption of X-rays by one O's 1s electron, in the dipole approximation, as the mean of three polarisations. The cell is made self-consistent, without spin, with a whole 1s electron or half of one taken from that O and from the cell, in the meta-GGA r²SCAN or LAK. With that density held, the empty levels are found at four special k-points. A line's energy is its level, plus the cost in total energy of the whole hole in the same functional, plus one constant for each method, which puts crystalline ZnO's highest peak at 537.6 eV, the median of seven published spectra, which span 1.1 eV. Lines are Gaussians, 1 eV wide at half height, and there are no vibrations or excitations of a second electron. Everything is for 528 to 548 eV. The edge is where the cross-section first reaches 0.25 Mb, the mean energy is weighted by it, and a peak is a maximum that stands out by 3% of the highest. An initial-state shift is the depth of r²SCAN's 1s level with no hole, less the mean in the perfect cell. For that, the levels of the half of the atoms that lie furthest from the defect are aligned with the perfect cell's. The O is the hydroxyl's, or at a vacancy the one within 4 Å whose level the vacancy changes most, up or down. It's compared with the O at the same site of the perfect film. A film's spectrum would be the mean over all its O. The initial-state shifts aren't corrected for the charged defect's periodic images or background. In, Ga and Zn count as bonded to O within 2.65, 2.35 and 2.5 Å, and to H within 2.45, 2.2 and 2.25, and H to O within 1.3. At three sites in r²SCAN with a whole hole, a 3×3×3 mesh in place of the four k-points changed the cross-section by 1% on average, and moved the edge and peaks by at most 0.1 eV, though a faint peak can come or go. No larger cell was tried, and no second code has repeated a spectrum. Six measured peaks of crystalline β-Ga₂O₃, In₂O₃ and Mg(OH)₂ were compared with our nearest ones. On the scale that we had fixed beforehand, from the highest peaks of ZnO and MgO, r²SCAN's with a whole hole were 1.0 eV off on average, or 30% of the peaks' spacing, which misses our bar of 15%. That matched different peaks of MgO, so after seeing the spectra we set the scale here on ZnO alone. On it the miss is 0.5 eV (15%) with a whole hole in either functional, which is no fresh test. Half a hole does as well on the oxides, but gives no separate first peak in the hydroxide. The heights weren't checked, and we found no measured spectrum of a film like these or of a defect."], "members": [{"member": "cell 1, site 119, O 82 (InZn)", "r²SCAN, whole hole": 0.83, "r²SCAN, half a hole": 1.22, "LAK, whole hole": 0.83}, {"member": "cell 1, site 157, O 146 (Zn3)", "r²SCAN, whole hole": 0.9, "r²SCAN, half a hole": 1.35, "LAK, whole hole": 0.95}, {"member": "cell 1, site 162, O 93 (In2Ga)", "r²SCAN, whole hole": 1.04, "r²SCAN, half a hole": 1.47, "LAK, whole hole": 1.07}, {"member": "cell 1, site 77, O 145 (In2Zn)", "r²SCAN, whole hole": 0.95, "r²SCAN, half a hole": 1.47, "LAK, whole hole": 1.0}, {"note": "Its form lies over another that a wider search found at its site."}, {"member": "cell 1, site 94, O 76 (InGa)", "r²SCAN, whole hole": 0.97, "r²SCAN, half a hole": 1.38, "LAK, whole hole": 1.05}, {"member": "cell 1, site 97, O 129 (Ga2Zn)", "note": "Its form leaves a lasting rearrangement of the film.", "r²SCAN, whole hole": 0.87, "r²SCAN, half a hole": 1.21, "LAK, whole hole": 0.87}, {"member": "cell 1, site 98, O 96 (In2)", "r²SCAN, whole hole": 0.86, "r²SCAN, half a hole": 1.4, "LAK, whole hole": 0.88}, {"member": "cell 2, site 100, O 119 (InZn)", "note": "Its form leaves a lasting rearrangement of the film.", "r²SCAN, whole hole": 0.67, "r²SCAN, half a hole": 1.06, "LAK, whole hole": 0.73}, {"member": "cell 2, site 132, O 101 (InGaZn)", "r²SCAN, half a hole": 1.28, "LAK, whole hole": 0.85}, {"member": "cell 2, site 134, O 152 (In2Ga)", "r²SCAN, whole hole": 1.13, "r²SCAN, half a hole": 1.54, "LAK, whole hole": 1.16}, {"r²SCAN, half a hole": 1.63, "LAK, whole hole": 1.3}, {"note": "Its form leaves a lasting rearrangement of the film.", "r²SCAN, whole hole": 0.58, "r²SCAN, half a hole": 1.11, "LAK, whole hole": 0.63}, {"member": "cell 2, site 164, O 107 (InZn)", "note": "Its form leaves a lasting rearrangement of the film.", "r²SCAN, whole hole": 0.45, "LAK, whole hole": 0.47}, {"member": "cell 2, site 83, O 130 (InZn)", "note": "Its form leaves a lasting rearrangement of the film.", "r²SCAN, whole hole": 0.94, "r²SCAN, half a hole": 1.51, "LAK, whole hole": 0.95}, {"member": "cell 2, site 89, O 84 (InZn2)", "r²SCAN, whole hole": 0.8, "r²SCAN, half a hole": 1.27, "LAK, whole hole": 0.85}, {"member": "cell 3, site 109, O 152 (GaZn2)", "note": "Its form lies over another that a wider search found at its site.", "r²SCAN, whole hole": 0.68, "r²SCAN, half a hole": 1.1, "LAK, whole hole": 0.68}, {"member": "cell 3, site 110, O 118 (InGa)", "note": "Its form leaves a lasting rearrangement of the film.", "r²SCAN, whole hole": 1.23, "r²SCAN, half a hole": 1.63, "LAK, whole hole": 1.26}, {"member": "cell 3, site 113, O 130 (InGa)", "note": "Its form lies over another that a wider search found at its site.", "r²SCAN, whole hole": 0.89, "r²SCAN, half a hole": 1.34, "LAK, whole hole": 0.92}, {"member": "cell 3, site 113, from a later search, O 130 (InGa)", "note": "Its form leaves a lasting rearrangement of the film.", "r²SCAN, whole hole": 1.19, "r²SCAN, half a hole": 1.64, "LAK, whole hole": 1.24}, {"member": "cell 3, site 119, O 152 (GaZn2)", "note": "Its form leaves a lasting rearrangement of the film.", "r²SCAN, whole hole": 0.65, "r²SCAN, half a hole": 1.07, "LAK, whole hole": 0.66}, {"member": "cell 3, site 145, O 145 (Ga2)", "r²SCAN, whole hole": 0.8, "r²SCAN, half a hole": 1.2}, {"member": "cell 3, site 151, O 163 (In2Ga)", "r²SCAN, whole hole": 0.87, "r²SCAN, half a hole": 1.28, "LAK, whole hole": 0.93}, {"member": "cell 3, site 99, O 99 (InZn2)", "r²SCAN, whole hole": 0.76, "r²SCAN, half a hole": 1.29, "LAK, whole hole": 0.79}, {"member": "cell 4, site 102, O 127 (In2Zn)", "r²SCAN, whole hole": 0.85, "r²SCAN, half a hole": 1.34, "LAK, whole hole": 0.94}, {"member": "cell 4, site 106, O 129 (InZn2)", "note": "Its form leaves a lasting rearrangement of the film.", "r²SCAN, whole hole": 0.93, "r²SCAN, half a hole": 1.41, "LAK, whole hole": 0.94}, {"member": "cell 4, site 122, O 89 (InZn2)", "note": "Its form lies over another that a wider search found at its site.", "r²SCAN, whole hole": 0.88, "r²SCAN, half a hole": 1.39, "LAK, whole hole": 0.91}, {"member": "cell 4, site 122, from a later search, O 89 (InZn2)", "r²SCAN, whole hole": 0.8, "r²SCAN, half a hole": 1.29, "LAK, whole hole": 0.8}, {"member": "cell 4, site 130, O 130 (GaZn2)", "note": "Its form leaves a lasting rearrangement of the film.", "r²SCAN, whole hole": 0.88, "r²SCAN, half a hole": 1.34, "LAK, whole hole": 0.92}, {"note": "Its form lies over another that a wider search found at its site.", "r²SCAN, whole hole": 0.7, "r²SCAN, half a hole": 1.16, "LAK, whole hole": 0.69}, {"member": "cell 4, site 162, O 164 (In2Ga)", "r²SCAN, whole hole": 1.07, "r²SCAN, half a hole": 1.53, "LAK, whole hole": 1.11}, {"member": "cell 4, site 73, O 73 (In2Ga)", "r²SCAN, whole hole": 0.79, "r²SCAN, half a hole": 1.16, "LAK, whole hole": 0.78}, {"member": "cell 4, site 92, O 87 (In3)", "r²SCAN, whole hole": 0.85, "r²SCAN, half a hole": 1.47, "LAK, whole hole": 0.84}, {"member": "cell 5, site 102, O 142 (InGa)", "r²SCAN, whole hole": 1.01, "r²SCAN, half a hole": 1.54, "LAK, whole hole": 1.06}, {"member": "cell 5, site 152, O 86 (InGaZn)", "note": "Its form lies over another that a wider search found at its site.", "r²SCAN, whole hole": 0.85, "r²SCAN, half a hole": 1.27, "LAK, whole hole": 0.92}, {"member": "cell 5, site 159, O 78 (GaZn2)", "r²SCAN, whole hole": 1.08, "r²SCAN, half a hole": 1.49, "LAK, whole hole": 1.13}, {"member": "cell 5, site 74, O 74 (InZn2)", "r²SCAN, whole hole": 1.1, "r²SCAN, half a hole": 1.58, "LAK, whole hole": 1.17}, {"member": "cell 5, site 80, O 114 (InGa)", "r²SCAN, whole hole": 0.87, "r²SCAN, half a hole": 1.4, "LAK, whole hole": 0.93}, {"member": "cell 5, site 89, O 89 (InZn2)", "note": "Its form leaves a lasting rearrangement of the film.", "r²SCAN, whole hole": 0.9, "r²SCAN, half a hole": 1.33, "LAK, whole hole": 0.93}, {"note": "Its form leaves a lasting rearrangement of the film.", "r²SCAN, whole hole": 1.14, "r²SCAN, half a hole": 1.63, "LAK, whole hole": 1.19}, {"member": "cell 5, site 96, O 75 (GaZn)", "note": "Its form lies over another that a wider search found at its site.", "r²SCAN, whole hole": 0.68, "r²SCAN, half a hole": 1.0, "LAK, whole hole": 0.71}, {"note": "Its form leaves a lasting rearrangement of the film.", "r²SCAN, whole hole": 0.97, "r²SCAN, half a hole": 1.43, "LAK, whole hole": 1.02}, {"member": "cell 6, site 119, O 87 (InGa)", "note": "Its form leaves a lasting rearrangement of the film.", "r²SCAN, whole hole": 0.97, "r²SCAN, half a hole": 1.3, "LAK, whole hole": 1.03}, {"member": "cell 6, site 131, O 100 (GaZn2)", "r²SCAN, whole hole": 0.83, "r²SCAN, half a hole": 1.31, "LAK, whole hole": 0.84}, {"member": "cell 6, site 132, O 75 (GaZn)", "r²SCAN, whole hole": 0.59, "r²SCAN, half a hole": 1.0, "LAK, whole hole": 0.58}, {"member": "cell 6, site 149, O 159 (GaZn2)", "note": "Its form leaves a lasting rearrangement of the film.", "r²SCAN, whole hole": 0.82, "r²SCAN, half a hole": 1.24, "LAK, whole hole": 0.87}, {"member": "cell 6, site 161, O 150 (In3)", "r²SCAN, whole hole": 1.08, "r²SCAN, half a hole": 1.59, "LAK, whole hole": 1.12}, {"member": "cell 6, site 166, O 107 (InGaZn)", "r²SCAN, half a hole": 1.13, "LAK, whole hole": 0.77}, {"member": "cell 6, site 92, O 84 (InZn2)", "note": "Its form lies over another that a wider search found at its site.", "r²SCAN, whole hole": 0.69, "r²SCAN, half a hole": 1.22}, {"member": "cell 7, site 105, O 98 (InZn2)", "r²SCAN, whole hole": 0.6, "r²SCAN, half a hole": 0.95, "LAK, whole hole": 0.63}, {"member": "cell 7, site 114, O 114 (InGaZn)", "note": "Its form leaves a lasting rearrangement of the film.", "LAK, whole hole": 0.77}, {"member": "cell 7, site 117, O 156 (InZn2)", "r²SCAN, whole hole": 1.43, "r²SCAN, half a hole": 1.89, "LAK, whole hole": 1.49}, {"r²SCAN, whole hole": 1.06, "r²SCAN, half a hole": 1.6, "LAK, whole hole": 1.12}, {"member": "cell 7, site 140, O 85 (InGaZn)", "r²SCAN, whole hole": 0.4, "r²SCAN, half a hole": 0.83, "LAK, whole hole": 0.37}, {"member": "cell 7, site 145, O 157 (InGaZn)", "note": "Its form lies over another that a wider search found at its site.", "r²SCAN, whole hole": 0.58, "r²SCAN, half a hole": 0.97, "LAK, whole hole": 0.64}, {"member": "cell 7, site 153, O 112 (InGaZn)", "note": "Its form leaves a lasting rearrangement of the film.", "r²SCAN, whole hole": 0.99, "r²SCAN, half a hole": 1.48, "LAK, whole hole": 0.98}, {"member": "cell 8, site 101, O 101 (GaZn)", "note": "Its form leaves a lasting rearrangement of the film. Its form lies over another that a wider search found at its site. Its form relaxes to another structure in HSE06.", "r²SCAN, whole hole": 0.89, "r²SCAN, half a hole": 1.28, "LAK, whole hole": 0.95}, {"member": "cell 8, site 101, from a later search, O 80 (In2Ga)", "note": "Its form leaves a lasting rearrangement of the film.", "r²SCAN, whole hole": 0.86, "r²SCAN, half a hole": 1.43, "LAK, whole hole": 0.84}, {"member": "cell 8, site 111, O 111 (In2Zn)", "note": "Its form leaves a lasting rearrangement of the film. Its form lies over another that a wider search found at its site.", "r²SCAN, whole hole": 0.77, "r²SCAN, half a hole": 1.23, "LAK, whole hole": 0.77}, {"member": "cell 8, site 114, O 80 (In2)", "r²SCAN, whole hole": 0.96, "r²SCAN, half a hole": 1.47, "LAK, whole hole": 0.9}, {"member": "cell 8, site 121, O 121 (GaZn2)", "r²SCAN, whole hole": 0.79, "r²SCAN, half a hole": 1.24, "LAK, whole hole": 0.88}, {"note": "Its form lies over another that a wider search found at its site."}, {"member": "cell 8, site 155, O 154 (In2Zn)", "r²SCAN, whole hole": 0.93, "r²SCAN, half a hole": 1.4, "LAK, whole hole": 0.99}, {"member": "cell 8, site 160, O 103 (InZn2)", "note": "Its form lies over another that a wider search found at its site.", "r²SCAN, whole hole": 0.82, "r²SCAN, half a hole": 1.35, "LAK, whole hole": 0.84}, {"member": "cell 8, site 160, from a later search, O 82 (In2)", "note": "Its form leaves a lasting rearrangement of the film.", "r²SCAN, whole hole": 1.03, "r²SCAN, half a hole": 1.38, "LAK, whole hole": 1.05}, {"member": "cell 8, site 93, O 127 (InGa)", "r²SCAN, whole hole": 1.05, "r²SCAN, half a hole": 1.6, "LAK, whole hole": 1.08}]}]}